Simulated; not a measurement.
{"formula": "Co5Al4Ge", "space_group": "P4/mmm", "property": "surface energy and work function", "of": {"face": "(1 0 0)", "terminations": ["5 Co, with Al4Ge at 1.44 Å beneath it as cut", "Al4Ge, with 5 Co at 1.44 Å beneath it as cut"]}, "method": {"name": "r²SCAN on a slab", "program": "dft", "known_error": "In our r²SCAN tests on four faces of Fe and Ni, work functions were 0.25 to 1.0 eV too low, and Fe's mean surface energy matched measurement; other magnets' are untested."}, "notes": ["The slab was started in the crystal's magnetic order, and no other was tried at the face.", "The surface stress is rough: in our test on one face of a metal, it went from 0.8 to 1.9 N/m with the mesh and the thickness.", "The moments are sizes, for each element's outermost atoms, however deep those lie. Each is within a sphere whose radius is about 0.4 of its atom's shortest bond, so a change in that bond at the face changes the value by that alone.", "The cut breaks 40.0 Co–Al (2.44 to 2.51 Å), 12.5 Co–Co (2.87 Å), 10.0 Al–Al (2.87 Å) and 10.0 Co–Ge (2.43 Å) bonds per nm², for the two new faces together.", "The slab's two sides differ, so its energy and stress are their means, and any pair of numbers is in the order of the terminations.", "The slab is bare and stoichiometric. A learned potential (PET-OMat) chose its cut and starting positions, from which r²SCAN relaxed it, with its middle held. A reconstruction may have been missed, and no other thickness was tried.", "The remaining notes are on the crystal's structure and ground state.", "r²SCAN puts the magnetic metals Cr, Fe and Co too low in energy beside many of their compounds, so one that has been made can seem unstable, most of all where that element is among its competing phases.", "r²SCAN can give a metal moments that are too large, or that the real one lacks, and can choose the wrong order."], "caution": "Some of these results are doubtful; see the notes after them.", "structure": {"cell": {"a": 2.873, "c": 13.932}, "sites": [["Co", "1a", 0, 0, 0], ["Co", "2g", 0, 0, 0.2006], ["Co", "2g", 0, 0, 0.4039], ["Al", "2h", 0.5, 0.5, 0.0998], ["Al", "2h", 0.5, 0.5, 0.2975], ["Ge", "1d", 0.5, 0.5, 0.5]], "relaxed_in": "r²SCAN", "starting_structure": "a calculated one from the Alexandria database", "slab": {"atoms": 80, "thickness_A": 11.5, "surface_cell": {"a": 2.87, "b": 27.86, "gamma": 90.0}}}, "values": {"mean_surface_energy_J_per_m2": 2.51, "work_function_eV": [4.32, 3.93], "mean_tensile_surface_stress_averaged_over_directions_N_per_m": 2.4, "outer_atoms_move_out_from_slab_middle_A": [{"Co": {"least": -0.04, "greatest": 0.11}}, {"Al": -0.08, "Ge": 0.29}], "moment_within_spheres_of_topmost_atoms_μB": [{"Co": 1.63}, {"Co": 0.89}], "their_moment_within_spheres_in_the_crystal_μB": [{"Co": 0.71}, {"Co": 0.71}]}, "ground_state": {"method": "r²SCAN", "program": "dft", "energy_above_hull_meV_per_atom": 37, "magnetic_order": "antiferromagnetic", "kind_of_order_is_decided_in_this_method": false}, "notes_on_the_results": {"notes": ["The final run leaves forces of up to 0.78 eV/Å, so the slab isn't fully relaxed.", "The remaining notes are on the crystal's structure and ground state.", "The magnetic order is undecided, since the lowest states are too close to rank with confidence."]}, "run_times": {"this_property": ["The learned potential PET-OMat, first guess at the structure, which DFT may not use (20 atoms): 8 s on 4 vCPUs (AMD EPYC).", "The learned potential PET-OMat, screening and relaxations of candidate slabs, 4 runs: from 31 s (at most 96 atoms, 1 face) to 1.8 min (at most 96 atoms, 6 faces) on 16 vCPUs (AMD EPYC), summing to 4.7 min.", "r²SCAN relaxation in a fixed cell, 3 runs (spin-polarised, cell with vacuum): from 73 s (40 atoms, 81 k-points, 4 steps) to 3.8 min (80 atoms, 26 k-points, 5 steps) on 16 vCPUs (AMD EPYC), summing to 8.4 min.", "r²SCAN single point, 6 runs (spin-polarised): from 73 s (20 atoms, 874 k-points) to 3.6 min (80 atoms, 38 k-points, cell with vacuum) on 16 vCPUs (AMD EPYC), summing to 14 min.", "Together these used 7.1 vCPU-hours.", "These runs were for 3 cuts of its faces together."]}}